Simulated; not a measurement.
{"property": "how strain changes a hop's barrier", "host": "3C-SiC", "formula": "SiC", "defect": "an interstitial Pd", "symbol": "Pd_i", "method": "Plane-wave PAW DFT, in a supercell of 256 sites with one k-point away from Γ, Gaussian smearing of 0.01 eV and no symmetry, at 0 K and without vibrations, dispersion or spin–orbit coupling. The starts are the lowest form and the highest saddle of the lowest path for long-range travel that a search with elastic bands had found in r²SCAN, without strain and with an older build. r²SCAN relaxed the atoms to 0.005 eV/Å without strain, and to 0.01 at each strain of the series. The saddle, to twice those forces, came from a minimum-mode search that tested its curvature and order once but not its ends, and was mostly followed by relaxations across that mode and our own Newton steps along it. HSE06 and PBEsol each moved the atoms again, without strain. Each method has its own lattice and elastic constants, and its cutoff's middle is 450 eV in r²SCAN, 390 eV in HSE06 and 390 eV in PBEsol. Each relaxed cell was searched for lower electronic states. A strained one starts from the unstrained structure and magnetic order, so another form may come lower under strain. Dipoles come from the stress less the perfect supercell's, averaged over the defect's own symmetry.", "known_error": "This kind missed its check against measurements. The main methods missed five measured migration volumes, all small, by 93% of their mean size on average. Only one was in a host with a gap, germanium, where r²SCAN has the right sign but over twice the size. No saddle's anisotropy was checked. A migration volume can depend on the supercell's size, mostly in oxides and Ge. In r²SCAN a larger supercell changed 13 of 77 migration volumes by over 10% and 0.5 Å³, with a median of 19% among those. Ten of them were among the 32 in oxides, and two among the five in Ge.", "definitions": "Strain and stress are positive in tension. The conventional cell's a lies along x and its b in the plane of x and y, and tensors are listed as xx, yy, zz, yz, xz and xy. The elastic dipole is minus the formation energy's slope in the strain, with the atoms' chemical potentials fixed. The relaxation volume is that energy's slope in the pressure, where 1 Å³ is 6.24 meV/GPa. It's the crystal's change of volume at a fixed number of sites. An atom's listed neighbours are only its nearest, and may leave out bonds that are over about a tenth longer. The barrier is the saddle's energy over the lowest form's, which needn't lie beside it, and leaves out the defect's formation. The migration dipole is the saddle's less the mean over the lowest form's orientations, and a positive migration volume means that pressure raises the barrier. Under biaxial strain the crystal is a film on the named plane with a free face, and under uniaxial stress a bar along the named direction with free sides, both by linear elasticity. Slopes are for the printed orientation under each equivalent plane or direction. The series takes at each sign the one that lowers the energy most, as if the defect could turn, and does so for the form and the saddle separately, so it gives the easiest copy of this hop, which needn't be enough for long-range travel. The barrier's slopes hold only while a strain splits the lowest form's orientations by less than kT.", "notes": ["Another path's top lay within 0.15 eV of this saddle, and could come lower under strain.", "This charge needn't be the stable one at a given Fermi level."], "host_crystal": {"space_group": "F-43m", "a_b_c_Å": {"r²SCAN": [4.357, 4.357, 4.357], "HSE06": [4.349, 4.349, 4.349], "PBEsol": [4.356, 4.356, 4.356]}, "volume_per_atom_Å3": {"r²SCAN": 10.34, "HSE06": 10.28, "PBEsol": 10.33}, "bulk_modulus_GPa": {"r²SCAN": 226, "HSE06": 232, "PBEsol": 221}, "elastic_constants_in_r²SCAN_GPa": {"C11": 413, "C12": 133, "C44": 260}, "band_gap_eV": {"r²SCAN": 1.72, "HSE06": 2.22, "PBEsol": 1.24}, "gap_under_pressure_meV_per_GPa": {"r²SCAN": -2.8, "HSE06": -2.6, "PBEsol": -4.0}}, "lowest_form": {"charge": 0, "net_spin_μB": 0, "structure_in_r²SCAN": {"point_group_within_0.04_Å": "-43m", "in_words": "One Pd lies between the sites, with 4 C at 2.08 Å and 6 Si at 2.32 Å.", "nearest_atoms_Å": ["Pd 0.00 0.00 0.00", "C -1.20 -1.20 -1.20", "C 1.20 1.20 -1.20", "C 1.20 -1.20 1.20", "C -1.20 1.20 1.20", "Si 0.00 0.00 2.32", "Si 0.00 0.00 -2.32", "Si 0.00 -2.32 0.00", "Si 2.32 0.00 0.00", "Si -2.32 0.00 0.00", "Si 0.00 2.32 0.00"]}, "Bader_charges_and_volumes_in_r²SCAN": "Pd -0.56 e and 13.8 Å³; the perfect host's C -2.89 e and 16.4 Å³; the perfect host's Si +2.89 e and 4.2 Å³", "elastic_dipole_eV": {"r²SCAN": [25.4, 25.4, 25.4, 0.0, 0.0, 0.0], "HSE06": [25.2, 25.2, 25.2, 0.0, 0.0, 0.0], "PBEsol": [24.1, 24.1, 24.1, 0.0, 0.0, 0.0]}, "relaxation_volume_Å3": {"r²SCAN": 18.0, "HSE06": 17.4, "PBEsol": 17.4}}, "saddle": {"charge": 0, "net_spin_μB": 0, "structure_in_r²SCAN": {"point_group_within_0.04_Å": "m", "in_words": "One Pd lies between the sites, with 1 C at 2.04 Å, 4 Si at 2.05 to 2.30 Å and 4 C at 2.30 to 2.44 Å. One Si has 1 C at 1.76 Å, 2 C at 1.98 Å and 1 Pd at 2.05 Å, and lies 0.68 Å from a site of Si, which in the perfect crystal has 4 neighbours at a mean 1.89 Å. The host's other largest moves are C by 0.46 Å and Si by 0.33 Å.", "nearest_atoms_Å": ["Si 0.20 -0.71 -0.71", "Pd -0.20 0.71 0.71", "C 1.58 -1.49 -1.49", "C -0.78 -1.52 0.81", "C -0.78 0.81 -1.52", "C 1.76 1.10 1.10", "Si 0.55 2.14 2.14", "Si -1.85 1.96 -0.28", "Si -1.85 -0.28 1.96", "C -0.68 3.09 0.88", "C -0.68 0.88 3.09"]}, "Bader_charges_and_volumes_in_r²SCAN": "Pd -0.61 e and 14.3 Å³; Si +2.59 e and 5.4 Å³", "elastic_dipole_eV": {"r²SCAN": [27.6, 30.4, 30.4, 13.2, 6.5, 6.5], "HSE06": [27.8, 30.2, 30.2, 13.6, 6.5, 6.5], "PBEsol": [24.9, 28.4, 28.4, 11.7, 5.6, 5.6]}, "relaxation_volume_Å3": {"r²SCAN": 20.9, "HSE06": 20.3, "PBEsol": 19.7}}, "hop": {"largest_moves_between_its_ends": "Pd by (0.0, 2.2, -2.2) Å", "barrier_eV": {"r²SCAN": 1.83, "HSE06": 1.92, "PBEsol": 1.83}, "migration_dipole_eV": {"r²SCAN": [2.2, 5.0, 5.0, 13.2, 6.5, 6.5], "HSE06": [2.7, 5.0, 5.0, 13.6, 6.5, 6.5], "PBEsol": [0.8, 4.3, 4.3, 11.7, 5.6, 5.6]}, "migration_volume_Å3": {"r²SCAN": 2.9, "HSE06": 2.9, "PBEsol": 2.3}, "slopes_of_the_barrier": {"meV_per_%_of_biaxial_strain": {"(0 0 1), (0 1 0)": {"r²SCAN": -39, "HSE06": -43, "PBEsol": -21}, "(1 0 0)": {"r²SCAN": -86, "HSE06": -82, "PBEsol": -80}}, "meV_per_%_of_strain_under_uniaxial_stress": {"[1 1 0], [1 0 1]": {"r²SCAN": -81, "HSE06": -84, "PBEsol": -63}, "[1 -1 0], [1 0 -1]": {"r²SCAN": 40, "HSE06": 38, "PBEsol": 41}, "[0 1 1]": {"r²SCAN": -169, "HSE06": -171, "PBEsol": -152}, "[0 1 -1]": {"r²SCAN": 79, "HSE06": 84, "PBEsol": 68}}}, "classical_rates_with_an_assumed_prefactor_of_1e13_per_s": {"at_400_°C": {"log10_of_hops_per_s": {"r²SCAN": -0.7, "HSE06": -1.4, "PBEsol": -0.7}, "factor_at_1_GPa_of_pressure": {"r²SCAN": 0.74, "HSE06": 0.73, "PBEsol": 0.78}, "range_of_the_methods_in_decades": 0.7}, "at_1000_°C": {"log10_of_hops_per_s": {"r²SCAN": 5.7, "HSE06": 5.4, "PBEsol": 5.8}, "factor_at_1_GPa_of_pressure": {"r²SCAN": 0.85, "HSE06": 0.85, "PBEsol": 0.88}, "range_of_the_methods_in_decades": 0.4}}}, "agreement_of_the_methods": "Each of the defect's volumes and slopes has 3 methods. Of the 9 that aren't close to zero, they agree on every sign, and their range is a median 11% of the largest size.", "series_in_r²SCAN": {"hydrostatic_pressure": {"volume_change_%": [-1.5, 0.0, 1.5], "pressure_GPa": [3.5, 0.0, -3.29], "lowest_form": {"change_in_formation_energy_meV": [390, 0, -374], "mean_distance_from_Pd_to_its_4_nearest_C_Å": [2.072, 2.081, 2.09]}, "saddle": {"change_in_formation_energy_meV": [449, 0, -436], "mean_distance_from_Pd_to_its_1_nearest_C_Å": [2.029, 2.039, 2.048]}, "barrier_eV": [1.894, 1.835, 1.773]}, "biaxial_strain_on_(0 0 1)_unless_another_is_named": {"strain_%": [-2.0, -1.0, 0.0, 1.0, 2.0], "stress_GPa": [-9.86, -4.76, 0.0, 4.44, 8.59], "volume_change_per_unit_strain": 1.35, "lowest_form": {"change_in_formation_energy_meV": [716, 351, 0, -338, -663], "mean_distance_from_Pd_to_its_4_nearest_C_Å": [2.065, 2.072, 2.081, 2.089, 2.097]}, "saddle": {"plane": ["(0 0 1)", "(0 0 1)", null, "(1 0 0)", "(1 0 0)"], "change_in_formation_energy_meV": [751, 380, 0, -428, -850], "mean_distance_from_Pd_to_its_1_nearest_C_Å": [2.012, 2.025, 2.039, 2.036, 2.035]}, "barrier_eV": [1.87, 1.864, 1.835, 1.745, 1.648]}, "uniaxial_stress_along_[1 1 0]_unless_another_is_named": {"strain_%": [-1.0, 0.0, 1.0], "stress_GPa": [-5.02, 0.0, 4.75], "volume_change_per_unit_strain": 0.72, "lowest_form": {"change_in_formation_energy_meV": [173, 0, -192], "mean_distance_from_Pd_to_its_4_nearest_C_Å": [2.077, 2.081, 2.086]}, "saddle": {"direction": ["[0 1 -1]", null, "[0 1 1]"], "change_in_formation_energy_meV": [99, 0, -353], "mean_distance_from_Pd_to_its_1_nearest_C_Å": [2.032, 2.039, 2.03]}, "barrier_eV": [1.76, 1.835, 1.674]}}, "run_times": ["r²SCAN relaxation and search for lower states of the perfect supercell, in the DFT code (256 atoms): 128 s on 8 vCPUs (AMD EPYC).", "r²SCAN relaxation and search for lower states, in the DFT code (257 atoms): 756 s on 8 vCPUs (Intel Xeon).", "r²SCAN relaxations and searches for lower states under strain of the perfect supercell, in the DFT code, 6 runs (256 atoms): 185 to 463 s each on 8 vCPUs (AMD EPYC).", "r²SCAN relaxations and searches for lower states under strain, in the DFT code (257 atoms): 1,962 s on 8 vCPUs (AMD EPYC).", "r²SCAN saddle search and search for lower states, in the DFT code (257 atoms): 1,141 s on 8 vCPUs (AMD EPYC).", "r²SCAN saddle searches and searches for lower states under strain, in the DFT code (257 atoms): 3,043 s on 8 vCPUs (AMD EPYC).", "HSE06 relaxation and search for lower states of the perfect supercell, in the DFT code (256 atoms): 32 s on one H200.", "HSE06 relaxation and search for lower states, in the DFT code (257 atoms): 31 s on one H100.", "HSE06 saddle search and search for lower states, in the DFT code (257 atoms): 31 s on one H100.", "PBEsol relaxation and search for lower states of the perfect supercell, in the DFT code (256 atoms): 73 s on 8 vCPUs (AMD EPYC).", "PBEsol relaxation and search for lower states, in the DFT code (257 atoms): 173 s on 8 vCPUs (AMD EPYC 9755).", "PBEsol saddle search and search for lower states, in the DFT code (257 atoms): 154 s on 8 vCPUs (AMD EPYC)."]}